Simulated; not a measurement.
{"step": "Al(CH3)Br* → Al(CH3)* + Br*", "face": "γ-TiAl(110)", "about": "Part of a network of reactions for the thermal atomic layer deposition of TiAl on itself. The slab was cut from the crystal at rev-vdW-DF2's lattice (a = 2.808, c = 4.064 Å), and is 8.4 Å thick, with its lowest 57% of atoms held and Al outermost. Its indices are those of the usual four-atom cell, whose a is √2 times that one. In rev-vdW-DF2 it had the lowest surface energy, by only 1 to 3%, of 8 endings of 5 low-index faces that aren't polar, each in its smallest cell, at chemical potentials midway between those of the film's equilibria with its two neighbouring solids. In rev-vdW-DF2's tests of this slab with Cl, CO and an adatom, a finer k-mesh than the energies' moved an energy of adsorption by up to 0.02 eV (1.3%), a wider cell (where the site was the same) by 0.02 eV (1.4%), and more held layers by 0.09 eV (6.0%), where the percentages are of those energies' mean size. The film is taken to be this form of the crystal, though it may grow in another, or be amorphous. The clean slab has no moment in rev-vdW-DF2, but r²SCAN+rVV10 has a magnetic state that is 5 meV an atom lower, which isn't used.", "method": "Plane-wave PAW DFT in our DFT code. rev-vdW-DF2 made the structures and vibrations, from starts that learned potentials proposed, and r²SCAN+rVV10, optB88-vdW and RPBE are single points on those structures. optB88-vdW is close kin to rev-vdW-DF2, so their agreement shows little, and RPBE has no dispersion, so it binds large fragments too weakly. A star marks what is adsorbed. Each fragment is alone in its cell on a clean face, where a film that grows is crowded and rough. Energies are electronic, with no zero-point energy unless they say so. The slab is Al48Ti36, with its lowest 48 atoms held, in a cell of 1.37 nm² by 25 Å, with a dipole correction. Its k-mesh is 2×2 shifted for structures and 3×3 for energies, which are extrapolated from a Gaussian smearing of 0.2 eV. Each energy had a search for lower electronic states. rev-vdW-DF2's also tested for a magnet, and the other methods have spin only where it found one. Wavenumbers are with the slab held still, so by the reduced mass the stretch of a bond to one of its atoms is too low, by up to about half where that atom is much the lighter. Reactants and products are each at their lowest found, and apart, from runs that aren't among those timed here. Atoms count as bonded within 1.22 times the sum of their covalent radii plus 0.1 Å, and hollows of different stacking aren't told apart.", "search": "The learned potential PET-MAD began 18 scans and 40 guesses with the bonds half made, and refined the lowest, which it also tried at 24 other places. Another learned potential climbed from 32 copies of the lowest tops. DFT tried 3 of the lowest paths, and a lower one may exist. Moves between sites and conformers are taken to be faster than the step. One calculator jumped between all these structures, which is the likely cause of any warning on its trajectory's energy.", "known_errors": ["Against 15 barriers of small molecules on Ru, Rh, Ir and NiAl, derived from measurements (three are those of functionals that match molecular beams, one of them RPBE), the mean absolute error was 0.41 eV (46% of the mean size) in rev-vdW-DF2, 0.50 (55%) in r²SCAN+rVV10, 0.35 (39%) in optB88-vdW and 0.16 (18%) in RPBE. On average rev-vdW-DF2 put the 7 from the gas 0.56 eV (77%) too low, the 5 splittings on the surface 0.29 eV (31%) too low and the 3 recombinations 0.28 eV (22%) too high. In rev-vdW-DF2, 29 differences between them of over 0.2 eV (0.87 on average) were 58% off, and 86% had the right sign. So rev-vdW-DF2 missed our pass mark (0.2 eV and 25%, with differences under 50% off and 85% right in sign). RPBE met it. Trends between faces are barely tested. No measured case had a halogen, a precursor or a large ligand, or was on Mo or a silicide.", "In all 26 whole reactions that were checked against tabulated enthalpies (of metal halides, carbonyls and RuO₄), all four methods put the way from the gaseous precursor to the film too far uphill, by a mean 1.6 to 1.9 eV a molecule (47% to 57% of the mean size). Their spread doesn't show this error, and how it's shared among the steps is unknown.", "A random 162 steps were searched again on PET-MAD alone, about three times as hard and from another seed. In rev-vdW-DF2 its top was over 0.1 eV lower (about 14% of a typical barrier) in 24, and that much higher in 11. Only 10 of the lower ones were converged saddles that lead to the products, and those were at most 0.5 eV lower.", "As a test of the program alone, VASP made r²SCAN+rVV10 single points on the same structures for 1099 steps of smaller fragments without spin. Its barriers differed from our DFT code's by a mean 0.004 eV (0.6% of their mean size), and by at most 0.03."], "outcome": "The top is a saddle that was converged on DFT's forces, with a negative curvature along its mode. DFT relaxations from its two sides gave the structures before and after it. Those could stop at 0.05 eV/Å, so either may be a shelf and no true minimum.", "top_above_the_reactants_eV": {"rev-vdW-DF2": 0.08, "r²SCAN+rVV10": 0.11, "optB88-vdW": 0.07, "RPBE": 0.09, "range": "0.04 eV, of values near zero (0.04 eV without RPBE)"}, "reaction_energy_eV": {"rev-vdW-DF2": 0.06, "r²SCAN+rVV10": 0.08, "optB88-vdW": 0.07, "RPBE": 0.05, "range": "0.03 eV, of values near zero (0.02 eV without RPBE)", "signs": "agree"}, "rates": {"about": "By transition-state theory, at kT/h over the highest in free energy of the top and the two sides, with no tunnelling, diffusion or count of equivalent paths. Where two fragments meet, a constant is per site, and is to be multiplied by both coverages. The adsorbate's atoms vibrate harmonically on a rigid slab, with imaginary modes and those under 50 cm⁻¹ raised to that, which understates the entropy of what is loosely bound.", "°C": [200, 300, 400], "forward": {"rev-vdW-DF2_zero_point_change_to_the_top_eV": 0.0, "rev-vdW-DF2_prefactor_over_the_top_at_300_°C_per_s": "2.3e+12", "log10_rate_constant_per_s": {"rev-vdW-DF2": [11.6, 11.7, 11.8], "r²SCAN+rVV10": [11.2, 11.5, 11.6], "optB88-vdW": [11.6, 11.8, 11.9], "RPBE": [11.4, 11.6, 11.7], "range": [0.4, 0.3, 0.3], "range_without_RPBE": [0.4, 0.3, 0.3]}}, "backward": {"rev-vdW-DF2_zero_point_change_to_the_top_eV": 0.0, "rev-vdW-DF2_prefactor_over_the_top_at_300_°C_per_s": "6.7e+11", "log10_rate_constant_per_s": {"rev-vdW-DF2": [11.7, 11.7, 11.7], "r²SCAN+rVV10": [11.6, 11.6, 11.6], "optB88-vdW": [11.8, 11.8, 11.8], "RPBE": [11.4, 11.5, 11.5], "range": [0.4, 0.3, 0.3], "range_without_RPBE": [0.2, 0.2, 0.2]}}}, "in_rev-vdW-DF2": {"apart": {"Al(CH3)Br*": "Al to 4 Al and 1 Ti; Br to 1 Al", "Al(CH3)*": "Al to 4 Al and 1 Ti", "Br*": "Br to 2 Al"}, "along_the_path": {"before": {"eV_against_the_top_on_the_structures_mesh": -0.07, "parting_Al1–Br2_Å": 2.65, "bonded": "Al to 4 Al and 1 Ti; Br to 1 Al"}, "top": {"eV_against_the_top_on_the_structures_mesh": 0.0, "parting_Al1–Br2_Å": 3.4, "bonded": "Al to 4 Al and 1 Ti; Br to 1 Al"}, "after": {"eV_against_the_top_on_the_structures_mesh": -0.06, "parting_Al1–Br2_Å": 3.79, "bonded": "Al to 4 Al and 1 Ti; Br to 2 Al"}}, "at_the_top": {"bonds_to_the_slab_Å": {"Al1–Ti(s)": [2.59], "Al1–Al(s)": [2.79, 2.8, 2.92, 2.93], "Br2–Al(s)": [2.44]}, "own_bonds_Å": {"Al1–C3": 1.97, "C3–H4": 1.1, "C3–H5": 1.1, "C3–H6": 1.1}, "bader_charge_e": -0.8, "bader_charges_e": {"Al1": 0.66, "Br2": -0.77, "C3": -0.72, "H4": 0.01, "H5": 0.01, "H6": 0.0}, "work_function_eV": {"clean": 4.29, "with_it": 4.54}, "d_band_centre_of_the_bonded_atoms_when_clean_eV": 1.13, "largest_move_of_a_slab_atom_Å": 0.21, "wavenumbers_cm-1": "27i 33 63 98 102 122 151 192 212 623 637 653 1165 1389 1392 2939 3015 3022", "structure_Å": "Al1 0.00 0.00 1.26; Br2 2.11 -2.38 2.45; C3 -0.20 0.32 3.19; H4 0.78 0.49 3.66; H5 -0.65 -0.55 3.69; H6 -0.83 1.20 3.38; Ti(s) 0.07 -0.21 -1.32; Al(s) 2.19 -1.59 0.14; Al(s) -2.09 -1.59 -0.01; Al(s) 2.17 1.22 -0.02; Al(s) -2.16 1.19 -0.03"}}, "run_times": ["a search for a fragment's poses with the learned potential PET-MAD (90 atoms): 423 s on 16 vCPUs (AMD EPYC).", "a search for a step's saddles with the learned potential PET-MAD (90 atoms): 570 s on 16 vCPUs (AMD EPYC).", "rev-vdW-DF2 search for a saddle and its ends in our DFT code, with the learned potential PET-MAD choosing the steps, 2 runs (90 atoms): 313 to 408 s each on 16 vCPUs (AMD EPYC).", "rev-vdW-DF2 relaxation of a slab in our DFT code (84 atoms): 24 s on 16 vCPUs (AMD EPYC).", "rev-vdW-DF2 single point on a slab in our DFT code, with a search for lower electronic states, 3 runs (84 to 90 atoms): 22 to 996 s each on 16 vCPUs (AMD EPYC, Intel Xeon).", "r²SCAN+rVV10 single point on a slab in our DFT code, with a search for lower electronic states, 2 runs (84 to 90 atoms): 85 to 230 s each on 16 vCPUs (AMD EPYC, Intel Xeon).", "optB88-vdW single point on a slab in our DFT code, with a search for lower electronic states, 2 runs (84 to 90 atoms): 35 to 142 s each on 16 vCPUs (AMD EPYC, Intel Xeon).", "RPBE single point on a slab in our DFT code, with a search for lower electronic states, 2 runs (84 to 90 atoms): 26 to 45 s each on 16 vCPUs (AMD EPYC).", "searches for saddles and their ends with a learned potential, and not DFT (90 atoms): 24 s on one shared H100.", "rev-vdW-DF2 force constants of an adsorbate by finite differences in our DFT code (90 atoms): 621 s on 16 vCPUs (AMD EPYC)."]}